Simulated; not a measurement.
{"formula": "Co4Rh", "space_group": "I4/m", "property": "magnetic moments under pressure", "method": {"name": "r²SCAN, from cells of slightly less and more volume with the shape and atoms relaxed, at 0 K", "program": "dft", "known_error": "In our tests of r²SCAN on three strongly magnetic metals, the net moment's fall with pressure was within 12% of the measured one in two of them, but three times too small in YFe₂, and in 29 crystals whose d ln m/d ln V was 1 or more, another meta-GGA found no magnetic order in half, and typically differed by a factor of two in the rest."}, "notes": ["The remaining notes are on the crystal's structure and ground state.", "r²SCAN puts the magnetic metals Cr, Fe and Co too low in energy beside many of their compounds, so one that has been made can seem unstable, most of all where that element is among its competing phases.", "r²SCAN can give a metal moments that are too large, or that the real one lacks, and can choose the wrong order."], "caution": "The crystal's structure or ground state is in some doubt; see the notes after the results.", "structure": {"cell": {"a": 5.705, "c": 3.578}, "sites": [["Co", "8h", 0.1953, 0.4019, 0], ["Rh", "2a", 0, 0, 0]], "relaxed_in": "r²SCAN", "starting_structure": "a calculated one from the Alexandria database"}, "values": {"log_moment_slope_with_log_volume": 0.41, "hydrostatic_bulk_modulus_GPa": 210}, "ground_state": {"method": "r²SCAN", "program": "dft", "energy_above_hull_meV_per_atom": 25, "magnetic_order": "ferromagnetic"}, "notes_on_the_results": {"notes": ["With 2% less and more volume (steps of 0.02 in ln V), and the shape and atoms relaxed, in the same magnetic order, the pressure changes by +4.39 and −4.02 GPa, which is a bulk modulus of 210 GPa. Each 1% of volume changes a by 0.34% and c by 0.31%.", "The integral of the spin density's size, which is 1.93 μB per atom, changes by −0.86% when squeezed and by +0.79% when stretched, so d ln m/d ln V is 0.41. The net moment changes by −0.071 and +0.061 μB per formula unit.", "The remaining notes are on the crystal's structure and ground state.", "The ground state leaves out spin–orbit coupling, which is strong on Rh, and can change or remove the moments, and with them the order and any gap."]}, "run_times": {"this_property": ["r²SCAN relaxation in a fixed cell, 7 runs (5 atoms, 1,440 k-points, spin-polarised): from 14 s (1 step) to 36 s (3 steps) on 16 vCPUs (Intel Xeon), summing to 2.6 min."]}}